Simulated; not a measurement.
{"formula": "SrCaCu2F8", "space_group": "I-4", "property": "electric field gradients and quadrupole couplings", "method": {"name": "r²SCAN+U (U = 3 eV on Cu)", "program": "dft", "known_error": "In our tests on 74 crystals, none a known magnet or with a U, 83 quadrupole couplings lay typically 10% from the measured ones, but small ones can be far off, and in four salts with nearly degenerate d orbitals Fe's Mössbauer splittings were mostly 1.6 to 3 times too large."}, "notes": ["The gradients are for atoms at rest. Vzz is the tensor's principal value of largest size. A coupling is the size of eQVzz/h, for the isotope's tabulated quadrupole moment Q (Stone, IAEA, INDC(NDS)-0833, 2021). A site's number counts its element's sites in the structure's order.", "The gradients are those of the magnetic state, whose order, uneven filling of the orbitals or slight distortion can give a site a gradient or an asymmetry that the structure's symmetry forbids. Where it makes a site's atoms differ, the largest is given. An NQR line leaves out the hyperfine field of that order, which would split it.", "The remaining notes are on the crystal's structure and ground state.", "In our tests on five chlorides and bromides, the gap in r²SCAN with a U was up to 1.5 eV too narrow. We have tested no fluoride, whose gap may be several eV too narrow.", "r²SCAN+U can choose the wrong magnetic order, or give one to a crystal that really has none."], "caution": "The crystal's structure or ground state is in some doubt; see the notes after the results.", "values": {"sites": {"Sr": {"Vzz_1e21_V_per_m2": 1.1, "asymmetry": 0.0, "isotope": "87Sr", "quadrupole_coupling_size_MHz": 8.11, "highest_NQR_line_MHz": 1.35}, "Ca": {"Vzz_1e21_V_per_m2": 0.36, "asymmetry": 0.0, "isotope": "43Ca", "quadrupole_coupling_size_MHz": 0.36, "highest_NQR_line_MHz": 0.077}, "Cu1": {"Vzz_1e21_V_per_m2": -23.0, "asymmetry": 0.0, "Vzz_axis": "along c", "isotope": "63Cu", "quadrupole_coupling_size_MHz": 122, "highest_NQR_line_MHz": 61.1}, "Cu2": {"Vzz_1e21_V_per_m2": -21.0, "asymmetry": 0.0, "Vzz_axis": "along c", "isotope": "63Cu", "quadrupole_coupling_size_MHz": 111, "highest_NQR_line_MHz": 55.7}, "F1": {"Vzz_1e21_V_per_m2": 8.76, "asymmetry": 0.27}, "F2": {"Vzz_1e21_V_per_m2": 9.0, "asymmetry": 0.28}}}, "structure": {"cell": {"a": 5.521, "c": 10.681}, "sites": [["Sr", "2a", 0, 0, 0], ["Ca", "2c", 0, 0.5, 0.25], ["Cu", "2b", 0, 0, 0.5], ["Cu", "2d", 0, 0.5, 0.75], ["F", "8g", 0.1328, 0.291, 0.436], ["F", "8g", 0.1593, 0.783, 0.8077]], "relaxed_in": "r²SCAN+U (U = 3 eV on Cu)", "starting_structure": "a calculated one from the Alexandria database"}, "ground_state": {"method": "r²SCAN+U", "program": "dft", "energy_above_hull_meV_per_atom": 75, "magnetic_order": "ferrimagnetic"}, "notes_on_the_results": {"notes": ["By Löwdin's projections, Cu1's d orbitals hold 9.14 electrons, and dxy + dx²−y² − (dxz + dyz)/2 − dz² is −0.79, with z along the axis of Vzz; Cu2's d orbitals hold 9.15 electrons, and dxy + dx²−y² − (dxz + dyz)/2 − dz² is −0.78, with z along the axis of Vzz. These counts move charge from anions to cations, so they compare only between sites with like neighbours, and to about 0.03 electron. A positive imbalance makes Vzz more positive, but uneven p orbitals, which aren't counted, often outweigh it.", "The remaining notes are on the crystal's structure and ground state.", "Its opposed Cu moments are equal, as in an antiferromagnet, and it counts as ferrimagnetic only because no symmetry relates their sites.", "The electrons with a U may settle in several states, and this is the lowest that a search found in this cell."]}, "run_times": {"this_property": ["r²SCAN+U single point with electric field gradients (12 atoms, 256 k-points, spin-polarised): 81 s on 4 vCPUs (Intel Xeon).", "r²SCAN+U single point (12 atoms, 256 k-points, spin-polarised): 88 s on 4 vCPUs (Intel Xeon).", "Together these used 11 vCPU-minutes."]}}